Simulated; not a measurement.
{"formula": "Ta2VSn", "space_group": "Ama2", "property": "magnetic ground state among collinear orders", "method": {"name": "r²SCAN", "program": "dft", "known_error": "On metals of V to Ni other than oxides and halides in our tests, it told rightly whether a magnet has a net moment or is an antiferromagnet in 82 of 96, made strong magnets' net moments 14% too large on average, and gave moments to 13 of 22 that have no magnetic order. Its competing phases and elements may have used any of our builds. Put on one zero, their energies agreed within 0.13 meV per atom in nine of ten, but about one magnetic run in fifty ended in another state."}, "notes": ["The moments are spins alone, and a site's is that within a sphere whose radius is about 0.4 of its atom's shortest bond.", "A label such as Ta2 counts that element's sites, in the structure's order.", "The values with spin–orbit coupling rest on a further run, with no atom moved and the spins started along c. All the others leave it out.", "r²SCAN puts grey tin, the reference for Sn, about 0.1 eV per atom too far below white tin, the metal (against the real difference in Mehl et al., arXiv:2010.07168). So a metal's formation energy can be about 0.1 eV too high for each Sn atom, as our fit to measured intermetallics also finds, with a wide scatter. That changes its energy above the hull only where elemental Sn is a competing phase.", "Plain r²SCAN's moments in the antiferromagnetic metals that we tested were about right where the measured ones are large, but 1 to 2 μB too high where those are about 2 μB or less. Plain r²SCAN also gives moments, small or large, to many metals that have no magnetic order."], "caution": "Some of these results are doubtful; see the notes after them.", "values": {"magnetic_order": "antiferromagnetic", "kind_of_order_is_decided_in_this_method": false, "net_moment_μB_per_formula_unit": 0.0, "site_moments_μB": {"Ta2": [0.13, -0.13], "V": [1.07, -1.07]}, "with_spin_orbit": {"sizes_of_spin_moments_μB": {"V": 1.08}}, "without_it_on_the_same_k_points": {"sizes_of_spin_moments_μB": {"V": 1.08}}, "list_of_orders": [{"order": "parallel spins", "energy_meV_per_magnetic_atom": 0}, {"order": "the ground state's order (spins opposed in half of the V–V pairs at 3.27 Å, half at 4.83 Å and half at 5.18 Å)", "energy_meV_per_magnetic_atom": 0.3}, {"order": "spins opposed in half of the V–V pairs at 3.27 Å, half at 4.83 Å and none at 5.18 Å", "energy_meV_per_magnetic_atom": 7.6}, {"order": "spins opposed in all of the V–V pairs at 3.27 Å, half at 4.83 Å and half at 5.18 Å (0.6 to 1.1 μB on V)", "energy_meV_per_magnetic_atom": 12.4}]}, "structure": {"cell": {"a": 5.233, "b": 7.304, "c": 7.367}, "sites": [["Ta", "4a", 0, 0, 0], ["Ta", "4b", 0.25, 0.1218, 0.364], ["V", "4b", 0.25, 0.3687, 0.1124], ["Sn", "4b", 0.25, 0.2393, 0.7415]], "relaxed_in": "r²SCAN", "starting_structure": "a calculated one from the Open Quantum Materials Database"}, "ground_state": {"method": "r²SCAN", "program": "dft", "energy_above_hull_meV_per_atom": 47}, "notes_on_the_results": {"notes": ["By their coarse meshes of k-points, the list's energies can be several meV off.", "The magnetic order is undecided, since the lowest states are too close to rank with confidence. One of them has a net moment of 1.0 μB per formula unit, and the values are for another. Spins are opposed in half of the V–V pairs at 3.24 Å.", "This is the lowest state found from 12 collinear starts. The list's distances and energies, per V, are from rougher runs with fewer k-points, on the structure relaxed from parallel spins. With the two compared states relaxed and with the full k-points, this state lies 1.3 meV per V below parallel spins. The list leaves out further states, from +12.5 up.", "In its magnetic order, a distortion shifts atoms by up to 0.01 Å, which is averaged out in the structure that is given."]}}